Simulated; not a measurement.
{"material": "K₀.₅Ag₀.₅NbO₃/SrZrO₃ on KTaO₃(001)", "family": "junctions of perovskite oxides", "design": {"substrate": "KTaO3", "face": "001", "first": "K0.5Ag0.5NbO3", "second": "SrZrO3"}, "junction": "K₀.₅Ag₀.₅NbO₃/SrZrO₃ on KTaO₃(001)", "structure": "perovskite", "substrate": "KTaO₃", "face": "(001)", "method": {"program": "dft", "version": "0.2.0 for most permittivities and relaxations of superlattices", "settings": "PAW at 520 eV. Each layer is relaxed in r²SCAN as a strained bulk crystal. Its band edges are those of a dielectric-dependent hybrid, which is PBE0 with its share of exact exchange set once to the inverse of the layer's electronic permittivity in r²SCAN. r²SCAN adds the shifts from a finer k-mesh and from spin–orbit coupling. The potentials at the atoms of an r²SCAN superlattice line up the two layers, whose middles are held while the interfaces relax, and the barriers are the mean of its two interfaces'."}, "check_against_measurements": {"summary": "The barrier for holes was compared with five measured junctions (Schafranek et al., 2011; Treske et al., 2015; Baniecki et al., 2017; Kim et al., 2019; Hoffmann et al., 2026), which are too few for a verdict. Two of the five are photoemission values that their authors think 0.3 and 0.4 eV too small, and two more junctions were left out since laboratories disagree. Its mean error was 0.58 eV in a value, more than the measured values' mean size of 0.34 eV, and 0.43 eV in a change between two junctions, which beats predicting no change (0.73 eV) only through one of the five. Two barriers calculated as 1.1 eV were measured as 0.16 and 0.30 eV, and one calculated as −0.54 eV as 0.15 eV. HSE06, which hadn't been chosen beforehand, did better on the same five, with 0.37 eV in a value and 0.16 eV in a change. The barrier for electrons did worse than predicting no change, with a mean error of 1.2 eV on six junctions, whose values were derived from valence offsets and gaps, or from tunnelling fits that their authors call underestimates (Kim et al., 2017 and 2019; Cho et al., 2021). Alloys and the gaps are unchecked.", "properties": {"barrier for holes": {"bar": "missed, with too few cases, an error in a change of 0.43 eV, against a bar of 0.35 and 0.73 for predicting no change, and an error in a value of 0.58 eV, against a bar of 0.17", "least_change_taken_as_resolved": "0.75 eV"}}, "failed": {"barrier for electrons": "an error in a change of 0.83 eV, against a bar of 0.13 and 0.27 for predicting no change"}}, "warnings": "An alloy is one small ordered cell, the interfaces are undoped, and the atoms don't vibrate. Whether a layer could be grown, or would relax its strain, separate or take another structure, is untested. Each bulk layer keeps a centre of inversion, so a ferroelectric is calculated unpolarised. The superlattice's free planes can polarise. In five junctions with a titanate, barring their moves in the plane changed the r²SCAN line-up by up to 0.05 eV. Relaxed in the DFT code's r²SCAN, eleven alloys' lattice constants lay from 0.1% below to 0.8% above the interpolated ones, so an alloy's strains can be out by that much. Two B cations in equal amounts are in rock-salt order, whose gap may be far from a random alloy's. The layers share an AO plane at one interface and a BO₂ plane at the other, and the barriers are the mean of the two. Those planes leave no charge even where the cations' valences differ, so any electron gas is left out.", "definitions": "The barrier for electrons is the second layer's conduction edge less the first's, and that for holes is the first's valence edge less the second's. Of the four methods, the last is the result, and the only one that the check against measurements speaks of. The substrate only sets the lattice in the plane. Strain is positive under tension, against a lattice that in an alloy is interpolated linearly between calculated ones.", "barriers_from_the_first_layer_into_the_second_eV": {"r²SCAN": {"electrons": 2.181, "holes": 0.261}, "HSE06": {"electrons": 2.279, "holes": 0.33}, "dielectric-dependent hybrid": {"electrons": 2.459, "holes": 0.743}, "that hybrid with spin–orbit coupling": {"electrons": 2.454, "holes": 0.731}}, "calculated_alignment": "straddling (type I)", "layers": [{"material": "K₀.₅Ag₀.₅NbO₃", "is_an_ordered_model_of_an_alloy": true, "strains_along_the_cell_vectors_in_the_plane_percent": [0.71, 0.71], "principal_strains_in_the_plane_percent": [0.71, 0.71], "strain_along_the_growth_percent": 0.28, "mean_bonds_A": {"Nb–O": 1.992}, "mean_B_O_B_angles_degrees": {"in the plane": 179.9, "across the plane": 179.9}, "electronic_permittivity_r2scan": 6.22, "share_of_exact_exchange": 0.161, "orbitals_of_the_edges_r2scan": {"valence": {"O 2p": 0.839, "Ag 4d": 0.159}, "conduction": {"Nb 4d": 1.0}}, "gap_eV": {"r²SCAN": 1.852, "HSE06": 2.738, "dielectric-dependent hybrid": 2.741, "that hybrid with spin–orbit coupling": 2.712}, "structure_before_relaxing_A": {"symbols": ["O", "O", "O", "O", "O", "O", "O", "O", "O", "O", "O", "O", "Nb", "Nb", "Nb", "Nb", "K", "Ag", "K", "Ag"], "cell": [[5.643, 0.0, 0.0], [0.0, 5.643, 0.0], [0.0, 0.0, 7.890251]], "positions": [[1.269675, 1.551825, -0.197252], [4.091175, 1.269675, 0.197252], [1.551825, 4.373325, -0.197252], [4.373325, 4.091175, 0.197252], [0.282156, 0.0, 1.972563], [2.539344, 2.8215, 1.972563], [1.269675, 1.551825, 4.142378], [4.091175, 1.269675, 3.747873], [1.551825, 4.373325, 4.142378], [4.373325, 4.091175, 3.747873], [-0.282156, 0.0, 5.917688], [3.103656, 2.8215, 5.917688], [0.0, 0.0, 0.0], [2.8215, 2.8215, 0.0], [0.0, 0.0, 3.945125], [2.8215, 2.8215, 3.945125], [2.8215, 0.0, 1.972563], [0.0, 2.8215, 1.972563], [2.8215, 0.0, 5.917688], [0.0, 2.8215, 5.917688]]}, "structure_after_relaxing_A": {"symbols": ["O", "O", "O", "O", "O", "O", "O", "O", "O", "O", "O", "O", "Nb", "Nb", "Nb", "Nb", "K", "Ag", "K", "Ag"], "cell": [[5.643, 0.0, 0.0], [0.0, 5.643, 0.0], [0.0, 0.0, 7.945979]], "positions": [[1.410889, 1.410608, 7.944227], [4.233375, 1.411869, -0.001433], [1.409625, 4.231131, 7.947412], [4.232111, 4.232392, 0.001752], [0.000148, 0.002683, 1.986495], [2.821176, 2.819613, 1.986495], [1.410889, 1.410608, 3.974741], [4.233375, 1.411869, 3.974423], [1.409625, 4.231131, 3.971556], [4.232111, 4.232392, 3.971238], [5.642852, -0.002683, 5.959484], [2.821824, 2.823387, 5.959484], [0.0, 0.0, 0.0], [2.8215, 2.8215, 0.0], [0.0, 0.0, 3.972989], [2.8215, 2.8215, 3.972989], [2.821511, 5e-05, 1.986495], [0.000295, 2.821057, 1.986495], [2.821489, -5e-05, 5.959484], [-0.000295, 2.821943, 5.959484]]}}, {"material": "SrZrO₃", "is_an_ordered_model_of_an_alloy": false, "strains_along_the_cell_vectors_in_the_plane_percent": [-2.91, -2.91], "principal_strains_in_the_plane_percent": [-2.91, -2.91], "strain_along_the_growth_percent": 2.93, "mean_bonds_A": {"Zr–O": 2.08}, "mean_B_O_B_angles_degrees": {"in the plane": 150.8, "across the plane": 175.5}, "electronic_permittivity_r2scan": 4.27, "share_of_exact_exchange": 0.234, "orbitals_of_the_edges_r2scan": {"valence": {"O 2p": 0.988, "Zr 4p": 0.011}, "conduction": {"O 2p": 0.037, "Zr 4d": 0.96}}, "gap_eV": {"r²SCAN": 4.294, "HSE06": 5.346, "dielectric-dependent hybrid": 5.942, "that hybrid with spin–orbit coupling": 5.897}, "structure_before_relaxing_A": {"symbols": ["O", "O", "O", "O", "O", "O", "O", "O", "O", "O", "O", "O", "Zr", "Zr", "Zr", "Zr", "Sr", "Sr", "Sr", "Sr"], "cell": [[5.643, 0.0, 0.0], [0.0, 5.643, 0.0], [0.0, 0.0, 8.366834]], "positions": [[1.269675, 1.551825, -0.209156], [4.091175, 1.269675, 0.209156], [1.551825, 4.373325, -0.209156], [4.373325, 4.091175, 0.209156], [0.28217, 0.0, 2.091708], [2.53933, 2.8215, 2.091708], [1.551825, 1.269675, 4.392573], [4.373325, 1.551825, 3.974261], [1.269675, 4.091175, 4.392573], [4.091175, 4.373325, 3.974261], [-0.28217, 0.0, 6.275125], [3.10367, 2.8215, 6.275125], [0.0, 0.0, 0.0], [2.8215, 2.8215, 0.0], [0.0, 0.0, 4.183417], [2.8215, 2.8215, 4.183417], [2.8215, 0.0, 2.091708], [0.0, 2.8215, 2.091708], [2.8215, 0.0, 6.275125], [0.0, 2.8215, 6.275125]]}, "structure_after_relaxing_A": {"symbols": ["O", "O", "O", "O", "O", "O", "O", "O", "O", "O", "O", "O", "Zr", "Zr", "Zr", "Zr", "Sr", "Sr", "Sr", "Sr"], "cell": [[5.643, 0.0, 0.0], [0.0, 5.643, 0.0], [0.0, -0.013541, 8.460577]], "positions": [[1.044748, 1.763244, 8.408936], [3.866248, 1.044715, 0.051641], [1.776752, 4.584744, 8.408936], [4.598252, 3.866215, 0.051641], [0.083104, -0.003385, 2.115144], [2.738396, 2.818115, 2.115144], [1.776752, 1.037945, 4.28193], [4.598252, 1.770014, 4.178648], [1.044748, 3.859445, 4.28193], [3.866248, 4.591514, 4.178648], [5.559896, -0.010156, 6.345433], [2.904604, 2.811344, 6.345433], [-0.0, -0.0, -0.0], [2.8215, 2.8215, 0.0], [0.0, -0.00677, 4.230289], [2.8215, 2.81473, 4.230289], [2.802171, -0.003385, 2.115144], [0.019329, 2.818115, 2.115144], [2.840829, -0.010156, 6.345433], [-0.019329, 2.811344, 6.345433]]}}], "superlattice": {"thicknesses_A": {"K₀.₅Ag₀.₅NbO₃": 21.9, "SrZrO₃": 27.5}, "atoms_held": [1, 3, 6, 8, 11, 14, 17, 20, 23, 26, 29, 31, 34, 36, 39, 42, 45, 48, 51, 53, 56, 59, 63, 66, 70, 73, 76, 79, 82, 85, 89, 92, 95, 98, 102, 105, 108, 111, 115, 118], "structure_before_relaxing_A": {"symbols": ["O", "O", "O", "O", "O", "O", "O", "O", "O", "O", "O", "O", "O", "O", "O", "O", "O", "O", "O", "O", "O", "O", "O", "O", "O", "O", "O", "O", "O", "O", "O", "O", "O", "Nb", "Nb", "Nb", "Nb", "Nb", "Nb", "Nb", "Nb", "Nb", "Nb", "Nb", "K", "K", "K", "Ag", "Ag", "Ag", "K", "K", "Ag", "Ag", "Ag", "O", "O", "O", "O", "O", "O", "O", "O", "O", "O", "O", "O", "O", "O", "O", "O", "O", "O", "O", "O", "O", "O", "O", "O", "O", "O", "O", "O", "O", "O", "O", "O", "O", "O", "O", "O", "O", "O", "O", "Zr", "Zr", "Zr", "Zr", "Zr", "Zr", "Zr", "Zr", "Zr", "Zr", "Zr", "Zr", "Zr", "Sr", "Sr", "Sr", "Sr", "Sr", "Sr", "Sr", "Sr", "Sr", "Sr", "Sr", "Sr", "Sr"], "cell": [[5.643, 0.0, 0.0], [0.0, 5.643, 0.0], [0.0, -0.044008, 49.348318]], "positions": [[1.410889, 1.3666, 49.346566], [1.410889, 1.410608, 7.944227], [1.410889, 1.410608, 15.890206], [4.233375, 1.411869, 7.944546], [4.233375, 1.411869, 15.890525], [1.409625, 4.231131, 0.001433], [1.409625, 4.231131, 7.947412], [1.409625, 4.231131, 15.893391], [4.232111, 4.232392, 7.947731], [4.232111, 4.232392, 15.89371], [0.000148, 0.002683, 1.986495], [0.000148, 0.002683, 9.932474], [0.000148, 0.002683, 17.878453], [2.821176, 2.819613, 1.986495], [2.821176, 2.819613, 9.932474], [2.821176, 2.819613, 17.878453], [1.410889, 1.410608, 3.974741], [1.410889, 1.410608, 11.92072], [1.410889, 1.410608, 19.866699], [4.233375, 1.411869, 3.974423], [4.233375, 1.411869, 11.920402], [4.233375, 1.411869, 19.866381], [1.409625, 4.231131, 3.971556], [1.409625, 4.231131, 11.917535], [1.409625, 4.231131, 19.863514], [4.232111, 4.232392, 3.971238], [4.232111, 4.232392, 11.917217], [4.232111, 4.232392, 19.863196], [5.642852, -0.002683, 5.959484], [5.642852, -0.002683, 13.905463], [2.821824, 2.823387, 5.959484], [2.821824, 2.823387, 13.905463], [2.821824, 2.823387, 21.851442], [-0.0, -0.0, 0.0], [-0.0, -0.0, 7.945979], [-0.0, -0.0, 15.891958], [2.8215, 2.8215, 7.945979], [2.8215, 2.8215, 15.891958], [-0.0, -0.0, 3.972989], [-0.0, -0.0, 11.918968], [-0.0, -0.0, 19.864947], [2.8215, 2.8215, 3.972989], [2.8215, 2.8215, 11.918968], [2.8215, 2.8215, 19.864947], [2.821511, 5e-05, 1.986495], [2.821511, 5e-05, 9.932474], [2.821511, 5e-05, 17.878453], [0.000295, 2.821057, 1.986495], [0.000295, 2.821057, 9.932474], [0.000295, 2.821057, 17.878453], [2.821489, -5e-05, 5.959484], [2.821489, -5e-05, 13.905463], [5.642705, 2.821943, 5.959484], [5.642705, 2.821943, 13.905463], [5.642705, 2.821943, 21.851442], [1.044748, 1.7734, 23.914945], [1.044748, 1.759859, 32.375522], [1.044748, 1.746318, 40.836099], [3.866248, 1.04133, 24.018227], [3.866248, 1.027789, 32.478804], [3.866248, 1.014248, 40.939381], [3.866248, 1.044715, 0.051641], [1.776752, 4.5949, 23.914945], [1.776752, 4.581359, 32.375522], [1.776752, 4.567818, 40.836099], [4.598252, 3.86283, 24.018227], [4.598252, 3.849289, 32.478804], [4.598252, 3.835748, 40.939381], [4.598252, 3.866215, 0.051641], [0.083104, -0.00677, 26.08173], [0.083104, -0.020311, 34.542307], [0.083104, -0.033852, 43.002884], [2.738396, 2.81473, 26.08173], [2.738396, 2.801189, 34.542307], [2.738396, 2.787648, 43.002884], [1.776752, 1.03456, 28.248516], [1.776752, 1.021019, 36.709093], [1.776752, 1.007478, 45.16967], [4.598252, 1.766629, 28.145234], [4.598252, 1.753088, 36.605811], [4.598252, 1.739547, 45.066388], [1.044748, 3.85606, 28.248516], [1.044748, 3.842519, 36.709093], [1.044748, 3.828978, 45.16967], [3.866248, 4.588129, 28.145234], [3.866248, 4.574588, 36.605811], [3.866248, 4.561047, 45.066388], [5.559896, -0.0, 21.851442], [5.559896, -0.013541, 30.312019], [5.559896, -0.027082, 38.772596], [5.559896, -0.040623, 47.233173], [2.904604, 2.807959, 30.312019], [2.904604, 2.794418, 38.772596], [2.904604, 2.780877, 47.233173], [-0.0, -0.003385, 23.966586], [-0.0, -0.016926, 32.427163], [-0.0, -0.030467, 40.88774], [2.8215, 2.818115, 23.966586], [2.8215, 2.804574, 32.427163], [2.8215, 2.791033, 40.88774], [2.8215, 2.8215, -0.0], [-0.0, -0.010155, 28.196875], [-0.0, -0.023696, 36.657452], [-0.0, -0.037237, 45.118029], [2.8215, 2.811345, 28.196875], [2.8215, 2.797804, 36.657452], [2.8215, 2.784263, 45.118029], [2.802171, -0.00677, 26.08173], [2.802171, -0.020311, 34.542307], [2.802171, -0.033852, 43.002884], [0.019329, 2.81473, 26.08173], [0.019329, 2.801189, 34.542307], [0.019329, 2.787648, 43.002884], [2.840829, -0.0, 21.851442], [2.840829, -0.013541, 30.312019], [2.840829, -0.027082, 38.772596], [2.840829, -0.040623, 47.233173], [5.623671, 2.807959, 30.312019], [5.623671, 2.794418, 38.772596], [5.623671, 2.780877, 47.233173]]}, "structure_after_relaxing_A": {"symbols": ["O", "O", "O", "O", "O", "O", "O", "O", "O", "O", "O", "O", "O", "O", "O", "O", "O", "O", "O", "O", "O", "O", "O", "O", "O", "O", "O", "O", "O", "O", "O", "O", "O", "Nb", "Nb", "Nb", "Nb", "Nb", "Nb", "Nb", "Nb", "Nb", "Nb", "Nb", "K", "K", "K", "Ag", "Ag", "Ag", "K", "K", "Ag", "Ag", "Ag", "O", "O", "O", "O", "O", "O", "O", "O", "O", "O", "O", "O", "O", "O", "O", "O", "O", "O", "O", "O", "O", "O", "O", "O", "O", "O", "O", "O", "O", "O", "O", "O", "O", "O", "O", "O", "O", "O", "O", "Zr", "Zr", "Zr", "Zr", "Zr", "Zr", "Zr", "Zr", "Zr", "Zr", "Zr", "Zr", "Zr", "Sr", "Sr", "Sr", "Sr", "Sr", "Sr", "Sr", "Sr", "Sr", "Sr", "Sr", "Sr", "Sr"], "cell": [[5.643, 0.0, 0.0], [0.0, 5.643, 0.0], [0.0, -0.044008, 49.348318]], "positions": [[1.261448, 1.448674, 49.00417], [1.410889, 1.410608, 7.944227], [1.424043, 1.415296, 15.872754], [4.233375, 1.411869, 7.944546], [4.247692, 1.403422, 15.879816], [1.606044, 4.443312, -0.213126], [1.409625, 4.231131, 7.947412], [1.453558, 4.257224, 15.904105], [4.232111, 4.232392, 7.947731], [4.279514, 4.209491, 15.917106], [0.089148, 0.145237, 1.937268], [0.000148, 0.002683, 9.932474], [0.015035, 0.051757, 17.886904], [2.621847, 2.754867, 2.040564], [2.821176, 2.819613, 9.932474], [2.810664, 2.780089, 17.879543], [1.308685, 1.498488, 4.087854], [1.410889, 1.410608, 11.92072], [1.553928, 1.222666, 19.997267], [4.14421, 1.343206, 3.961113], [4.233375, 1.411869, 11.920402], [4.328658, 1.50928, 19.897889], [1.453114, 4.331324, 3.971907], [1.409625, 4.231131, 11.917535], [1.258919, 4.075899, 19.839946], [4.284092, 4.181463, 3.874893], [4.232111, 4.232392, 11.917217], [4.039187, 4.395987, 19.839027], [5.609823, -0.037376, 5.960323], [5.642852, -0.002683, 13.905463], [2.82125, 2.852737, 5.958721], [2.821824, 2.823387, 13.905463], [2.881258, 2.899899, 21.82339], [0.033146, -0.010409, -0.01791], [0.0, 0.0, 7.945979], [-0.122125, -0.000511, 15.89459], [2.8215, 2.8215, 7.945979], [2.684512, 2.820216, 15.895292], [0.149412, 0.027039, 3.986148], [0.0, 0.0, 11.918968], [0.120933, -0.025108, 19.882228], [2.979322, 2.814037, 3.959012], [2.8215, 2.8215, 11.918968], [2.959681, 2.842248, 19.880291], [2.891558, -0.028877, 1.977139], [2.821511, 5e-05, 9.932474], [2.812148, 0.01061, 17.849692], [0.107091, 2.843078, 1.963273], [0.000295, 2.821057, 9.932474], [-0.00692, 2.790581, 17.87222], [2.857539, 0.000694, 5.973833], [2.821489, -5e-05, 13.905463], [5.721966, 2.852057, 5.987123], [5.642705, 2.821943, 13.905463], [5.634702, 2.879569, 22.046619], [1.028252, 1.803647, 23.869046], [1.044748, 1.759859, 32.375522], [1.041928, 1.749379, 40.816446], [3.864318, 1.08057, 23.972066], [3.866248, 1.027789, 32.478804], [3.866396, 1.011596, 40.925018], [4.105431, 1.140229, -0.196141], [1.78001, 4.638858, 23.951261], [1.776752, 4.581359, 32.375522], [1.774513, 4.563798, 40.847448], [4.503734, 3.972749, 24.22626], [4.598252, 3.849289, 32.478804], [4.592094, 3.842765, 40.97165], [4.560566, 3.989852, 0.085047], [0.132318, 0.111381, 26.078443], [0.083104, -0.020311, 34.542307], [0.120652, 0.024076, 43.011443], [2.673279, 2.720909, 26.079011], [2.738396, 2.801189, 34.542307], [2.728821, 2.712701, 43.005188], [1.790683, 1.027208, 28.313064], [1.776752, 1.021019, 36.709093], [1.75819, 1.027621, 45.265092], [4.599898, 1.763763, 28.169383], [4.598252, 1.753088, 36.605811], [4.599975, 1.728055, 45.110148], [1.055855, 3.862379, 28.23472], [1.044748, 3.842519, 36.709093], [1.054176, 3.828156, 45.141863], [3.896257, 4.564932, 28.072226], [3.866248, 4.574588, 36.605811], [3.870505, 4.562085, 44.969205], [5.544738, -0.129909, 21.822287], [5.538453, -0.038782, 30.310258], [5.559896, -0.027082, 38.772596], [5.510705, -0.194501, 47.250443], [2.913037, 2.847894, 30.31071], [2.904604, 2.794418, 38.772596], [2.991793, 2.910292, 47.220877], [0.008416, 0.017944, 23.976567], [0.0, -0.016926, 32.427163], [0.000918, -0.026677, 40.891777], [2.808399, 2.839734, 23.979715], [2.8215, 2.804574, 32.427163], [2.819788, 2.78732, 40.889843], [2.85341, 2.807619, -0.026234], [0.01491, -0.001852, 28.19421], [0.0, -0.023696, 36.657452], [-0.000468, -0.049227, 45.128102], [2.821839, 2.80422, 28.195105], [2.8215, 2.797804, 36.657452], [2.834135, 2.788112, 45.120597], [2.828022, 0.010151, 26.061745], [2.802171, -0.020311, 34.542307], [2.787803, -0.012222, 42.994405], [0.0198, 2.8098, 26.102565], [0.019329, 2.801189, 34.542307], [0.01721, 2.774224, 43.014263], [2.885285, 0.015937, 21.900093], [2.86204, -0.034573, 30.313819], [2.840829, -0.027082, 38.772596], [2.849508, -0.065613, 47.225426], [5.630693, 2.815527, 30.310331], [5.623671, 2.794418, 38.772596], [5.644937, 2.787805, 47.241163]]}}, "run_times": ["r²SCAN relaxation of a strained layer in the DFT code, 4 runs (20 atoms): 32 to 98 s each on 16 vCPUs (AMD EPYC, Intel Xeon).", "r²SCAN bands and permittivity of a strained layer in the DFT code, 2 runs (20 atoms): 66 to 112 s each on 16 vCPUs (AMD EPYC, Intel Xeon).", "r²SCAN, HSE06, dielectric-dependent hybrid and spin–orbit levels of a strained layer in the DFT code, 2 runs (20 atoms): 111 to 118 s each on 16 vCPUs (AMD EPYC).", "r²SCAN relaxation of the superlattice (120 atoms): 717 s on 16 vCPUs (Intel Xeon)."]}